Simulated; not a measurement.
{"formula": "Li2S", "space_group": "Fm-3m", "property": "relaxed structure and ground state", "method": {"name": "PBEsol", "program": "dft", "in_general": "The crystal is relaxed with density functional theory in a plane-wave PAW code, using PBEsol, a GGA functional, with spin. DFT starts from a learned potential's guess (PET-MAD or PET-OMat) where that lies near the starting structure, and from the starting structure too where the guess goes far. A few collinear magnetic orders are tried wherever a moment survives, and the relaxation keeps the starting symmetry unless such an order lowers it. All this is at 0 K, for perfectly ordered crystals, without zero-point energy, spin–orbit coupling, a Hubbard U or long-range dispersion forces."}, "values": {"volume_Å3_per_atom": 15.07, "density_g_per_cm3": 1.69, "formation_energy_eV_per_atom": -1.358, "band_gap_eV": 3.2, "least_direct_gap_eV": 4.21, "magnetic_order": "none"}, "structure": {"cell": {"a": 5.655}, "sites": [["Li", "8c", 0.25, 0.25, 0.25], ["S", "4a", 0, 0, 0]], "relaxed_in": "PBEsol", "starting_structure": "a measured one from the Crystallography Open Database", "before_relaxation": {"space_group": "Fm-3m", "cell": {"a": 5.723}, "sites": [["Li", "8c", 0.25, 0.25, 0.25], ["S", "4a", 0, 0, 0]]}}, "measured": ["Measured at an unlisted temperature: a = 5.723 Å (Solid State Ionics, Proc. Symp. A2 Int. Conf. Adv. Mater. 1991, 325, 1992; COD 1539542). The relaxed volume is 3.5% smaller."], "notes_on_the_results": {"notes": ["Relaxed Li₂S: space group Fm-3m, 3 atoms in the primitive cell, 15.07 Å³ per atom, 1.69 g/cm³", "Neighbours: Li has 4 S at 2.45 Å [LiS₄ tetrahedron]. S has 8 Li at 2.45 Å [SLi₈ cube]. The shortest Li–Li distance is 2.83 Å.", "Formation energy: −1.358 eV per atom, from bcc Li (space group Im-3m) and orthorhombic S₈ (space group Fddd).", "Magnetism: no moments survive from a start with parallel spins.", "Band gap (PBEsol): 3.20 eV, indirect, from Γ to X. The least direct gap is 4.21 eV, at Γ."]}, "run_times": {"this_calculation": ["PBEsol single point, 2 runs (3 atoms): 3 s (6×6×6 k-mesh, spin-polarised) and 4 s (1,024 k-points) on 4 vCPUs (Intel Xeon).", "PBEsol relaxation (3 atoms, 6×6×6 k-mesh, 4 steps): 3 s on 4 vCPUs (Intel Xeon).", "PBEsol single point with band energies, 3 runs (3 atoms, 6×6×6 k-mesh): from 4 s (bands at 11 k-points) to 10 s (bands at 6 k-points) on 4 vCPUs (Intel Xeon), summing to 20 s.", "Together these used 2.0 vCPU-minutes."]}}